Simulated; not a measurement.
{"formula": "K3Sr2PaO6", "space_group": "C2/m", "property": "spin–orbit splittings at the band edges", "method": {"name": "r²SCAN with spin–orbit coupling", "program": "dft", "known_error": "In our tests on 11 semiconductors with no atom heavier than tellurium, r²SCAN's split-off energies were typically 5% under the measured ones (in Carrier and Wei, arXiv:cond-mat/0403409), while its gaps are usually too narrow, and its spin splittings have had only one test against measurement (Sakano et al., arXiv:1205.3005)."}, "notes": ["The bands, and so the gap, were made self-consistent with spin–orbit coupling, with no atom moved.", "The crystal has an inversion, which with time reversal keeps every level twofold, so no band's spins are split.", "Coordinates of k are in the reciprocal axes of the conventional cell.", "The remaining notes are on the crystal's structure and ground state.", "Few compounds of Pa have been made, so a missing competing phase is likelier than usual.", "Where empty 5f levels set the gap, that in r²SCAN can be far narrower than a hybrid functional's, and we haven't tested it against measurement.", "With spin–orbit coupling a gap in r²SCAN is usually too narrow, so it needn't be nearer the real one than the gap without."], "structure": {"cell": {"a": 6.317, "b": 10.929, "c": 6.547, "beta": 108.88}, "sites": [["K", "2a", 0, 0, 0], ["K", "4g", 0, 0.3315, 0], ["Sr", "4h", 0, 0.1666, 0.5], ["Pa", "2d", 0, 0.5, 0.5], ["O", "4i", 0.271, 0, 0.6928], ["O", "8j", 0.2121, 0.3527, 0.6945]], "relaxed_in": "r²SCAN", "starting_structure": "a calculated one from the Alexandria database"}, "values": {"r²SCAN_gap_without_the_coupling_eV": 3.93, "r²SCAN_gap_with_the_coupling_eV": 3.66, "valence_top_at": "near k = (0.08, 1, 0.02)", "conduction_bottom_at": "zone-boundary point k = (0, 1, 0.5)", "valence_spin_splitting_meV": 0, "valence_spin_splitting_coefficient_α_eV_Å": 0, "conduction_spin_splitting_meV": 0, "conduction_spin_splitting_coefficient_α_eV_Å": 0}, "ground_state": {"method": "r²SCAN", "program": "dft", "energy_above_hull_meV_per_atom": 0, "magnetic_order": "none"}, "notes_on_the_results": {"notes": ["Without the coupling, neither edge is a threefold level that lies clear of the other bands, so no split-off energy is given."]}, "run_times": {"this_property": ["r²SCAN+SOC single point with band energies (12 atoms, 45 k-points, with a search for the band edges over many further k-points): 21 s on 16 vCPUs (AMD EPYC)."]}}